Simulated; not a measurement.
{"formula": "BaNd2PdO5", "space_group": "P4/mbm", "property": "lattice thermal conductivity", "of": {"temperature_K": 300}, "method": {"name": "the phonons' Boltzmann equation with three-phonon, four-phonon and isotope scattering, and wave-like tunnelling between branches, on forces from r²SCAN", "program": "Our DFT code, phono3py 4.13 and FourPhonon 1.3, with our own scripts for the force constants", "known_error": "In our test of r²SCAN near 300 K on 44 crystals that are bonded in three dimensions, it lay typically 13% above single crystals' measured values and 50% above polycrystals', and one in ten was off by a factor of 2."}, "notes": ["The conductivity is a mean over directions, for the perfect lattice as it is at 0 K, whether or not that survives to this temperature.", "The force constants were fitted to the forces in 66 randomly displaced supercells, with Born charges found by perturbation theory in our DFT code with r²SCAN.", "The strongest bonds set the cubic forces' share, which says little of a loosely held atom.", "The carriers' medians are weighted by the heat that each mode carries, and that of the free path needn't be the product of the other two. These medians follow whichever modes still carry the heat, so more scattering can raise them.", "Branches are counted from the lowest at each wavevector.", "The phonons' mesh has 441 wavevectors, and a listed mode's share of the heat is that of all its equivalent wavevectors together. The modes nearest Γ also stand for the longer waves that the mesh misses, so their shares, and those of the lowest frequencies, depend on the mesh.", "Tunnelling between branches is in the conductivity, and is left out of the shares of the heat and of the medians.", "The 4f levels of Nd, which scatter phonons and hold heat in a real crystal, are left out.", "Wavevectors q are in the reciprocal axes of the conventional cell.", "Our tests of these vibrations against measurement had no crystal with a partly filled 4f shell in the core.", "The remaining notes are on the crystal's structure and ground state.", "Nd is calculated as trivalent, with its 4f electrons held in the core, so their moment and levels are left out. Its PAW file is pslibrary's, regenerated with an added f projector that was set by agreement with VASP.", "The gap in r²SCAN is usually too narrow, but the 4f levels that are left out, above all Pr's and Tb's, can really lie inside a wide gap, and make the real one narrower still."], "structure": {"cell": {"a": 6.763, "c": 5.92}, "sites": [["Ba", "2a", 0, 0, 0], ["Nd", "4h", 0.1725, 0.6725, 0.5], ["Pd", "2d", 0, 0.5, 0], ["O", "2b", 0, 0, 0.5], ["O", "8k", 0.3594, 0.8594, 0.25]], "relaxed_in": "r²SCAN", "starting_structure": "a measured one from the Crystallography Open Database"}, "values": {"conductivity_W_per_m_K": 3.0, "conductivity_by_axis_W_per_m_K": {"a": 3.0, "b": 3.0, "c": 3.2}, "isotopically_pure_conductivity_W_per_m_K": 3.1, "conductivity_in_100_nm_grains_W_per_m_K": 2.5, "conductivity_by_axis_within_one_100_nm_grain_W_per_m_K": {"a": 2.4, "b": 2.4, "c": 2.5}, "frequency_below_which_heat_is_carried_in_100_nm_grains_cm-1": {"50%": 91, "90%": 319}, "percent_of_heat_by_the_lowest_three_branches_in_100_nm_grains": 46, "lattice_thermal_diffusivity_mm2_per_s": 1.3, "isochoric_heat_capacity_MJ_per_m3_K": 2.33, "heat_carriers": {"median_free_path_nm": 10, "median_speed_km_per_s": 2.4, "median_lifetime_ps": 4.9, "percent_of_heat_capacity_that_carries_half_the_heat": 1.5}, "frequency_below_which_heat_is_carried_cm-1": {"50%": 59, "90%": 273}, "percent_of_heat_by_frequency_cm-1": {"0 to 50": 41, "50 to 100": 22, "100 to 150": 13, "150 to 200": 7, "200 to 250": 6, "250 to 300": 2, "300 to 350": 2, "350 to 400": 2, "over 400": 5}, "percent_of_heat_by_branch": {"1": 15, "2": 21, "3": 20, "4": 1, "5": 1, "6": 1, "7 to 54": 41}, "modes_that_carry_the_most_heat": [{"branch": 3, "at": "q = (1/7, 0, 0)", "equivalent_wavevectors": 4, "frequency_cm-1": 36, "speed_km_per_s": 5.0, "lifetime_ps": 19, "percent_of_heat": 4.9}, {"branch": 2, "at": "q = (1/7, 0, 1/9)", "equivalent_wavevectors": 8, "frequency_cm-1": 29, "speed_km_per_s": 2.9, "lifetime_ps": 30, "percent_of_heat": 4.3}, {"branch": 3, "at": "q = (1/7, 0, 1/9)", "equivalent_wavevectors": 8, "frequency_cm-1": 48, "speed_km_per_s": 4.8, "lifetime_ps": 11, "percent_of_heat": 4.2}, {"branch": 3, "at": "q = (0, 0, 1/9)", "equivalent_wavevectors": 2, "frequency_cm-1": 35, "speed_km_per_s": 5.5, "lifetime_ps": 28, "percent_of_heat": 3.8}, {"branch": 2, "at": "q = (1/7, 0, 0)", "equivalent_wavevectors": 4, "frequency_cm-1": 22, "speed_km_per_s": 3.1, "lifetime_ps": 37, "percent_of_heat": 3.6}, {"branch": 1, "at": "q = (1/7, 0, 1/9)", "equivalent_wavevectors": 8, "frequency_cm-1": 27, "speed_km_per_s": 2.8, "lifetime_ps": 17, "percent_of_heat": 2.1}, {"branch": 3, "at": "q = (1/7, 1/7, 1/9)", "equivalent_wavevectors": 8, "frequency_cm-1": 59, "speed_km_per_s": 4.4, "lifetime_ps": 7.2, "percent_of_heat": 2.1}, {"branch": 2, "at": "q = (1/7, 1/7, 1/9)", "equivalent_wavevectors": 8, "frequency_cm-1": 35, "speed_km_per_s": 2.8, "lifetime_ps": 17, "percent_of_heat": 2.0}], "heat_capacity_weighted_anharmonic_linewidth_percent_of_frequency": 2.8, "cubic_forces_at_classical_thermal_displacements_percent_of_harmonic": 15, "four_phonon_percent_of_heat_carrying_phonons_scattering": 11, "tunnelling_percent_of_conductivity": 14}, "ground_state": {"method": "r²SCAN", "program": "our DFT code", "energy_above_hull_meV_per_atom": 0, "magnetic_order_without_4f_moments": "none"}, "notes_on_the_results": {"notes": ["The conductivity would be 12% higher without four-phonon scattering, and unchanged in the relaxation-time approximation.", "Our own correction for the longest sound waves, which phono3py's mesh samples poorly, gives 11% of the conductivity.", "The grains' walls are taken to scatter every phonon. The conductivity in grains includes 0.42 W/(m K) of tunnelling, which was calculated again with the walls' scattering added to the modes' widths. The values by axis within one grain include tunnelling.", "Tunnelling isn't calculated again for the mean values without four-phonon scattering and with one isotope of each element, but is held at 0.41 W/(m K).", "By the fitted force constants, the lowest optical mode at Γ is 81 cm⁻¹, moving the atoms mostly along c, with 99% of its kinetic energy on Ba; and the lowest mode of the waves that double the cell, at X, is 59 cm⁻¹, moving the atoms mostly along c, with 52% of its kinetic energy on Ba and 34% on Nd. A mode can be low because its atoms are heavy, so these shares needn't show which atom is held most loosely.", "A separate calculation of its harmonic spectrum, by frozen waves, found no imaginary mode at its own wavevectors."]}, "run_times": {"this_property": ["Drawing of randomly displaced supercells: 2 s on 4 vCPUs (AMD EPYC).", "Our DFT code, r²SCAN single point, 64 runs: from 8 s (54 atoms, 2×2×2 k-mesh) to 33 s (90 atoms, 2×2×2 k-mesh) on 16 vCPUs (AMD EPYC), summing to 17 min.", "Our DFT code, r²SCAN single point, 6 runs (54 atoms, 4 k-points): 17 to 27 s each on 4 vCPUs (AMD EPYC), summing to 2.1 min.", "Our DFT code, r²SCAN DFPT permittivity and Born charges with their ground state (18 atoms, 48 k-points, 96-point k-mesh for the field's response in a reduced basis): 1.8 min on 16 vCPUs (AMD EPYC).", "phono3py and FourPhonon, phonon Boltzmann transport with three-phonon scattering and randomly sampled four-phonon processes, after a fit of force constants to given forces (18 atoms, 441 three-phonon q-points): 2.6 min on 16 vCPUs (Intel Xeon).", "Together these used 5.8 vCPU-hours."]}}